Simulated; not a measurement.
{"material": "amorphous SiO₂/largely crystalline HfO₂ with an oxide layer of 50% Ca and 50% Pb", "family": "dipole layers between amorphous silica and largely crystalline hafnia", "design": {"dopant": "Ca", "codopant": "Pb", "share": 50}, "added_cations_1e14_per_cm2": {"Ca": 3.63, "Pb": 3.63}, "method": "Learned potentials made this structure. NEP89 quenched the two films, and PET-MAD relaxed them, and then, with every mass set to 25 u, melted the middle of the stack at 5000 K, held it at 3200 K for 4.5 ps, cooled it to 1400 K in 9 ps and then to 100 K, and relaxed it. r²SCAN at 500 eV (PAW, Γ point, dipole correction) then relaxed it for up to 12 steps, towards 0.12 eV/Å. Atoms tagged 0 stayed where the potentials put them, and those tagged 2 moved as one body. The undoped stacks' and crystalline oxides' values were calculated beforehand in the DFT code, with the same PAW files. A threshold shift is the vacuum step of a blank, which is the same stack with a layer of HfO₂, less this stack's.", "check_against_measurements": "This method missed its check: for six elements, differences between mean shifts were 0.32 V off, where 0.25 was allowed and predicting no change gives 0.44. That supports a large change's direction, and not its size. The other quantities are unchecked. No measured shift was compared for Ca. No measured shift was compared for Pb.", "limits": "There is no silicon channel, gate metal or fixed charge, and the layer was put at the interface by hand. The potentials have no explicit long-range electrostatics. PET-MAD's energies favour large dipoles more than r²SCAN's do, so it probably exaggerates differences between layers. The slab's free faces can set its gap. The melt's height is fixed by an assumed volume for each oxide, which the added thickness mostly repeats.", "note": "This is one small glass. Its step scatters from glass to glass by 0.6 to 1.2 V, depending on the layer, so only the mean of many is a prediction. A state's shares are as the DFT code divides it among the atoms, and another division would give other shares.", "zero_of_the_shifts": "The blank only adds HfO₂ to HfO₂, which should shift nothing, yet its vacuum step lies 0.26 ± 0.05 V from that of the stack with no layer, for an unknown cause. So the zero of these shifts is unsure by about that much, and those from the blank were mostly more negative than the measured ones.", "threshold_shift_of_all_cells_V": {"mean": -0.841, "standard_error": 0.073, "cells": 128, "mean_from_the_stack_with_no_layer": -0.576}, "r2SCAN": {"vacuum_step_hafnia_less_silica_eV": -0.757, "slab_gap_eV": 3.325, "highest_filled_state_shares": {"O": 0.75, "Si": 0.01, "Hf": 0.02, "Pb": 0.22, "Ca": 0.01}, "lowest_empty_state_shares": {"O": 0.39, "Si": 0.02, "Hf": 0.27, "Pb": 0.28, "Ca": 0.04}, "threshold_shift_V": -0.946, "largest_force_left_eV_per_angstrom": 1.002, "dopants": {"Ca": {"effective_coordination_number": 4.8, "oxygen_bond_angstrom": 2.324, "share_of_its_oxygens_on_Si": 0.58, "share_of_its_oxygens_on_Hf": 0.53}, "Pb": {"effective_coordination_number": 3.37, "oxygen_bond_angstrom": 2.358, "share_of_its_oxygens_on_Si": 0.71, "share_of_its_oxygens_on_Hf": 0.36}}, "Si_O_Si_bridges": 41, "oxygens_on_one_Si": 14, "O_O_bonds": 0}, "structure_from_the_learned_potentials": {"cell_angstrom": [10.5, 10.5, 29.0], "elements": "O O O O O Si Si Si Si O Si Si O O O O O O O O Si Si O O Si Si O O O O Si O O Si Si O O Si O O Si Si Si Si O Si O O O O O O Si Si O O O Si O O O O O Si O O O O O Si O O Hf O Hf Hf Hf Hf O O O O O O O O O O O Hf O O O O O O O O O O O O O O Hf Hf Hf O O O O O Hf Hf Hf O O O O O Hf Hf Hf Hf Hf Hf O Hf O Hf Hf O O O O O Hf Hf O O Hf O O O Pb Ca Pb O Pb Ca O Pb Ca O O O O O Ca O", "tags": "0110100111100100111001010110001111000011111110111000011100000000001110012211112111212112212221211212122112122121212112121221222211221111212221121111111111111111", "positions_angstrom": [[1.5, 6.109, 8.621], [9.662, 1.739, 12.136], [10.442, 9.813, 11.666], [9.453, 1.032, 5.294], [4.649, 5.652, 14.339], [4.208, 8.184, 6.299], [9.647, 2.476, 6.089], [3.758, 6.908, 13.992], [0.364, 8.284, 11.45], [3.901, 9.333, 10.572], [8.091, 4.596, 9.515], [3.072, 6.487, 8.488], [7.533, 4.379, 7.991], [5.907, 3.158, 13.396], [8.498, 3.562, 5.676], [2.8, 2.696, 7.613], [2.235, 1.582, 9.915], [0.778, 3.497, 11.124], [9.232, 4.268, 12.747], [9.347, 2.106, 7.652], [7.524, 4.675, 6.404], [9.715, 3.292, 11.564], [7.769, 8.031, 7.733], [3.471, 3.501, 11.391], [6.704, 9.218, 7.763], [10.488, 6.608, 8.905], [10.383, 7.438, 12.786], [3.265, 4.152, 5.529], [8.193, 6.123, 6.02], [9.105, 8.671, 5.493], [2.151, 2.591, 11.218], [9.099, 0.406, 14.642], [9.044, 0.49, 9.826], [7.737, 10.348, 13.925], [9.963, 10.041, 5.806], [0.976, 9.902, 5.286], [5.645, 8.907, 6.578], [2.952, 1.328, 8.478], [6.436, 0.714, 14.36], [2.049, 1.715, 12.608], [0.968, 7.484, 14.044], [3.487, 7.868, 11.102], [9.218, 0.345, 11.422], [5.636, 2.151, 14.629], [9.455, 5.474, 9.342], [2.338, 2.895, 6.057], [7.936, 10.323, 12.286], [3.663, 6.721, 9.991], [6.924, 5.038, 10.5], [3.351, 7.867, 7.652], [0.69, 3.065, 5.925], [9.98, 10.101, 7.428], [4.397, 5.188, 6.167], [5.036, 10.337, 9.957], [6.035, 9.268, 9.251], [4.037, 1.819, 14.56], [5.934, 4.643, 5.964], [2.359, 10.478, 5.901], [3.961, 5.355, 7.736], [3.424, 9.337, 5.479], [2.252, 0.192, 7.534], [2.692, 1.472, 5.307], [4.458, 0.77, 8.742], [8.807, 7.499, 6.626], [10.143, 7.243, 7.489], [4.354, 6.725, 5.552], [10.299, 7.727, 10.068], [8.711, 3.25, 10.266], [5.397, 0.837, 11.16], [9.003, 0.622, 8.209], [7.481, 0.161, 7.78], [1.938, 8.088, 11.448], [3.975, 4.896, 23.285], [5.125, 3.145, 23.71], [0.252, 10.313, 18.377], [5.927, 3.088, 18.095], [9.573, 9.07, 15.631], [5.5, 10.25, 18.235], [10.375, 3.155, 23.714], [1.77, 1.287, 17.997], [7.048, 4.822, 17.796], [1.832, 3.102, 19.963], [2.683, 3.153, 23.66], [4.013, 9.878, 19.574], [5.446, 4.897, 21.896], [9.776, 1.603, 18.48], [9.17, 6.818, 19.25], [5.445, 8.398, 21.893], [10.372, 10.154, 23.709], [2.551, 9.288, 16.14], [7.93, 10.152, 23.659], [7.972, 8.402, 21.702], [5.446, 1.4, 21.891], [1.491, 10.16, 20.032], [2.681, 10.15, 23.656], [0.11, 7.292, 15.422], [1.512, 9.016, 14.198], [2.725, 1.405, 21.701], [0.661, 10.296, 16.217], [2.723, 8.404, 21.697], [9.265, 9.979, 19.779], [5.122, 10.149, 23.706], [5.12, 6.647, 23.708], [6.622, 8.591, 17.96], [7.931, 8.357, 19.478], [1.311, 10.155, 22.183], [2.908, 1.271, 19.611], [7.974, 4.901, 21.704], [10.371, 6.651, 23.71], [7.143, 3.112, 19.897], [7.929, 6.655, 23.659], [7.888, 5.795, 15.088], [6.564, 3.149, 22.184], [8.136, 1.199, 19.612], [1.314, 3.155, 22.185], [4.616, 1.637, 18.713], [6.82, 6.67, 20.113], [7.975, 1.404, 21.703], [6.727, 10.191, 20.075], [7.932, 3.152, 23.661], [8.089, 5.126, 19.508], [3.973, 8.398, 23.282], [9.224, 8.402, 23.287], [0.666, 3.15, 17.888], [6.56, 6.649, 22.185], [9.227, 4.901, 23.288], [2.679, 6.654, 23.652], [3.978, 1.398, 23.285], [1.5, 6.672, 20.065], [2.925, 5.063, 19.504], [6.562, 10.15, 22.184], [0.195, 8.404, 21.897], [0.363, 3.073, 15.94], [4.511, 4.155, 18.885], [1.784, 8.534, 17.831], [3.934, 6.8, 19.112], [9.227, 1.404, 23.288], [2.808, 8.247, 19.624], [0.197, 1.408, 21.897], [2.724, 4.899, 21.699], [1.309, 6.653, 22.181], [9.36, 8.891, 17.526], [1.835, 4.828, 17.858], [0.195, 4.903, 21.895], [6.142, 6.524, 16.408], [3.513, 3.865, 13.659], [8.478, 3.726, 15.484], [4.203, 7.538, 12.521], [7.867, 6.121, 12.869], [5.725, 3.176, 11.175], [2.164, 6.395, 13.827], [3.816, 0.217, 12.95], [0.551, 1.436, 14.41], [3.751, 7.98, 15.189], [9.684, 4.349, 18.487], [7.79, 8.848, 14.57], [7.0, 1.191, 17.961], [5.962, 2.859, 16.053], [0.316, 6.512, 17.863], [4.144, 10.154, 16.744]]}, "structure_after_r2SCAN": {"cell_angstrom": [10.5, 10.5, 29.0], "elements": "O O O O O Si Si Si Si O Si Si O O O O O O O O Si Si O O Si Si O O O O Si O O Si Si O O Si O O Si Si Si Si O Si O O O O O O Si Si O O O Si O O O O O Si O O O O O Si O O Hf O Hf Hf Hf Hf O O O O O O O O O O O Hf O O O O O O O O O O O O O O Hf Hf Hf O O O O O Hf Hf Hf O O O O O Hf Hf Hf Hf Hf Hf O Hf O Hf Hf O O O O O Hf Hf O O Hf O O O Pb Ca Pb O Pb Ca O Pb Ca O O O O O Ca O", "tags": "0110100111100100111001010110001111000011111110111000011100000000001110012211112111212112212221211212122112122121212112121221222211221111212221121111111111111111", "positions_angstrom": [[1.5, 6.109, 8.621], [9.736, 1.733, 12.07], [10.534, 9.761, 11.738], [9.453, 1.032, 5.294], [4.704, 5.133, 13.899], [4.208, 8.184, 6.299], [9.647, 2.476, 6.089], [3.892, 6.461, 13.714], [0.458, 8.239, 11.421], [3.957, 9.308, 10.596], [8.115, 4.591, 9.504], [3.072, 6.487, 8.488], [7.533, 4.379, 7.991], [7.078, 2.859, 13.205], [8.498, 3.562, 5.676], [2.8, 2.696, 7.613], [2.259, 1.533, 9.915], [0.859, 3.445, 11.076], [9.344, 4.384, 12.541], [9.347, 2.106, 7.652], [7.524, 4.675, 6.404], [9.785, 3.292, 11.464], [7.769, 8.031, 7.733], [3.497, 3.482, 11.432], [6.704, 9.218, 7.763], [10.5, 6.64, 8.907], [10.44, 7.174, 12.562], [3.265, 4.152, 5.529], [8.193, 6.123, 6.02], [9.105, 8.671, 5.493], [2.229, 2.554, 11.206], [9.309, 0.143, 14.544], [9.142, 0.45, 9.806], [7.96, 10.089, 13.825], [9.963, 10.041, 5.806], [0.976, 9.902, 5.286], [5.645, 8.907, 6.578], [2.952, 1.328, 8.478], [6.657, 0.403, 14.33], [2.15, 1.64, 12.578], [0.994, 6.92, 13.825], [3.562, 7.821, 11.077], [9.325, 0.307, 11.392], [6.219, 2.04, 14.317], [9.424, 5.567, 9.388], [2.338, 2.895, 6.057], [8.033, 10.247, 12.181], [3.705, 6.698, 9.95], [6.94, 5.009, 10.486], [3.351, 7.867, 7.652], [0.69, 3.065, 5.925], [9.98, 10.101, 7.428], [4.397, 5.188, 6.167], [5.042, 10.343, 9.949], [6.049, 9.276, 9.254], [4.608, 1.994, 14.029], [5.934, 4.643, 5.964], [2.359, 10.478, 5.901], [3.961, 5.355, 7.736], [3.424, 9.337, 5.479], [2.252, 0.192, 7.534], [2.692, 1.472, 5.307], [4.458, 0.77, 8.742], [8.807, 7.499, 6.626], [10.143, 7.243, 7.489], [4.354, 6.725, 5.552], [10.418, 7.854, 9.971], [8.799, 3.239, 10.158], [5.376, 0.836, 11.183], [9.003, 0.622, 8.209], [7.481, 0.161, 7.78], [2.031, 8.056, 11.466], [4.66, 4.66, 22.827], [5.81, 2.909, 23.252], [0.85, 10.094, 17.955], [6.594, 2.891, 17.745], [10.054, 8.77, 15.245], [6.114, 10.037, 17.732], [11.06, 2.918, 23.256], [2.411, 1.022, 17.548], [7.715, 4.633, 17.41], [2.498, 2.874, 19.479], [3.368, 2.916, 23.203], [4.665, 9.653, 19.092], [6.131, 4.66, 21.438], [10.412, 1.405, 18.035], [9.843, 6.611, 18.873], [6.13, 8.162, 21.436], [11.057, 9.918, 23.251], [2.988, 9.06, 15.726], [8.615, 9.916, 23.201], [8.657, 8.166, 21.244], [6.131, 1.163, 21.433], [2.145, 9.933, 19.591], [3.365, 9.913, 23.198], [0.135, 6.628, 15.153], [1.458, 8.455, 14.16], [3.409, 1.168, 21.244], [1.111, 10.143, 15.809], [3.408, 8.167, 21.239], [9.904, 9.771, 19.36], [5.807, 9.912, 23.248], [5.805, 6.41, 23.251], [7.206, 8.335, 17.488], [8.571, 8.13, 19.017], [1.996, 9.918, 21.726], [3.556, 1.028, 19.15], [8.658, 4.664, 21.246], [11.056, 6.415, 23.252], [7.826, 2.876, 19.486], [8.613, 6.419, 23.202], [7.705, 5.755, 14.626], [7.249, 2.912, 21.726], [8.773, 0.974, 19.153], [1.999, 2.919, 21.728], [5.218, 1.421, 18.181], [7.474, 6.447, 19.642], [8.66, 1.168, 21.245], [7.363, 9.955, 19.587], [8.617, 2.916, 23.203], [8.789, 4.902, 19.084], [4.658, 8.161, 22.824], [9.908, 8.165, 22.829], [1.36, 2.931, 17.476], [7.245, 6.412, 21.727], [9.911, 4.665, 22.83], [3.364, 6.417, 23.194], [4.663, 1.162, 22.827], [2.182, 6.437, 19.616], [3.576, 4.854, 19.072], [7.246, 9.914, 21.726], [0.88, 8.167, 21.439], [1.343, 2.924, 15.509], [5.216, 3.971, 18.574], [2.292, 8.348, 17.433], [4.574, 6.604, 18.651], [9.912, 1.167, 22.83], [3.426, 8.049, 19.16], [0.881, 1.171, 21.44], [3.409, 4.662, 21.242], [1.994, 6.416, 21.723], [9.948, 8.632, 17.154], [2.544, 4.612, 17.403], [0.879, 4.666, 21.437], [6.296, 6.309, 16.444], [3.059, 3.638, 13.917], [8.67, 3.873, 14.787], [4.349, 7.352, 12.399], [7.818, 6.328, 12.565], [5.72, 3.308, 11.383], [2.265, 5.966, 13.498], [3.985, 0.208, 12.907], [0.591, 1.344, 14.213], [3.861, 7.48, 14.968], [10.407, 4.148, 18.107], [8.17, 8.533, 14.269], [7.628, 0.972, 17.504], [6.485, 2.767, 15.733], [0.91, 6.23, 17.438], [4.682, 9.806, 16.268]]}, "run_times": ["melt and quench of 2 cells with the learned potential PET-MAD, 64 runs (160 atoms): 2,418 to 5,605 s each on 4 vCPUs (AMD EPYC, Intel Xeon).", "r²SCAN relaxation, 128 runs (160 atoms): 101 to 1,026 s each on 16 vCPUs (AMD EPYC, Intel Xeon).", "HSE06 single point, 4 runs (160 atoms): 413 to 654 s each on 16 vCPUs (AMD EPYC)."]}